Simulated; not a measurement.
{"material": "amorphous Hf₀.₉B₀.₁O₁.₉₅ on GaN", "family": "amorphous insulators on GaN and silicon carbide", "design": {"channel": "GaN", "host": "Hf", "guest": "B", "share": 0.1, "nitrogen": 0}, "what": "one cell of amorphous Hf₀.₉B₀.₁O₁.₉₅", "formula": "Hf31B4O68", "method": "Quenched from the melt with the learned potential PET-MAD, which also gave the vibrations, and relaxed with its cell in r²SCAN (our DFT code). The gap with vibrations is from one snapshot, so its difference from the gap at rest is noisy. A gap is at Γ. It passes over one filled level for every 20 anions, and up to as many empty ones that are spread over fewer than ten atoms. The optical permittivity is from r²SCAN in VASP.", "check_against_measurements": {"summary": "Barriers for holes were compared with 18 photoemission values from three groups, mostly of simple oxides on GaN. A change of insulator within one group's values was 0.63 eV off, against 1.03 eV for predicting no change, but among the metal oxides alone it was hardly better than predicting no change. Barriers for electrons failed the same check (1.6 eV off, no better than no change), and oxynitrides, the interface's own dipole and the other properties are unchecked.", "properties": {"barrier for holes": {"bar": "missed, with an error in a change of 0.63 eV, where 0.5 was allowed and predicting no change gives 1.03", "least_change_taken_as_resolved": "0.65 eV"}}, "failed": {"barrier for electrons": "an error in a change of 1.63 eV, against a bar of 0.50 and 1.60 for predicting no change"}}, "known_limit": "Against 12 measured cases on GaN and SiC, ten of this method's conduction edges were within about 0.8 eV, as often high as low. MgO's was about 3 eV too low, and that of an oxide of Al and Ti 1.5 eV too high. So a change in the barrier for electrons between insulators was no better than predicting none.", "caveats": ["By our own rule, a cell is partly crystallised if its cations' strongest Bragg peak is over half a perfect crystal's. Glassy ones have 0.15 to 0.4 of it, and some lie between.", "The hybrid's gaps of these glasses can miss those of real films by about 2 eV either way. Silica's is 9.9 eV against a measured 8.9 (Afanas'ev and Stesmans, 2000), and MgO's barriers on GaN are 2.3 eV for holes and 0.1 for electrons, against a measured 1.2 and 2.8 (Supardan and colleagues, 2019)."], "quench_ps": 13.8, "partly_crystallised": false, "density_g_cm3": 7.711, "optical_permittivity_zz": 3.575, "gap_ev": {"r2scan": 4.539, "hse06": 5.602, "dielectric_dependent_pbe0": 6.644, "dielectric_dependent_pbe0_with_vibrations": 6.328}, "cations": {"B": {"anions_around": 3.0, "median_bond_angstrom": 1.38}, "Hf": {"anions_around": 6.516, "median_bond_angstrom": 2.098}}, "largest_force_left_ev_angstrom": 0.045, "structure_from_learned_potential": {"lattice_angstrom": [[11.244, 0.0, 0.0], [0.0, 11.244, 0.0], [0.0, 0.0, 11.244]], "sites_fractional": [["B", 0.2402, 0.2996, 0.1732], ["Hf", 0.4884, 0.0778, 0.6666], ["O", 0.5666, 0.7586, 0.4588], ["O", 0.2738, 0.9252, 0.4685], ["O", 0.353, 0.8286, 0.9299], ["O", 0.3905, 0.6611, 0.6267], ["O", 0.1866, 0.0419, 0.2617], ["Hf", 0.8049, 0.3988, 0.2997], ["O", 0.1775, 0.507, 0.4397], ["O", 0.5094, 0.2616, 0.6482], ["B", 0.7535, 0.4336, 0.8247], ["O", 0.4606, 0.2051, 0.402], ["Hf", 0.3724, 0.496, 0.9761], ["O", 0.3116, 0.3803, 0.1114], ["Hf", 0.7828, 0.799, 0.0058], ["Hf", 0.004, 0.9272, 0.8246], ["Hf", 0.3452, 0.031, 0.1533], ["O", 0.9054, 0.5544, 0.3058], ["O", 0.1227, 0.2907, 0.179], ["O", 0.7002, 0.4224, 0.9324], ["Hf", 0.7364, 0.7581, 0.4997], ["O", 0.8595, 0.8124, 0.8448], ["Hf", 0.8532, 0.9541, 0.3069], ["O", 0.4446, 0.437, 0.352], ["O", 0.6325, 0.7292, 0.6826], ["Hf", 0.5871, 0.0691, 0.3771], ["O", 0.2443, 0.8472, 0.164], ["O", 0.6712, 0.1707, 0.5066], ["O", 0.013, 0.4817, 0.5953], ["O", 0.7621, 0.018, 0.9833], ["O", 0.5363, 0.3847, 0.0555], ["B", 0.6421, 0.3457, 0.0069], ["O", 0.8403, 0.7731, 0.3542], ["Hf", 0.9494, 0.7078, 0.2121], ["O", 0.4932, 0.9273, 0.09], ["Hf", 0.8121, 0.0763, 0.5697], ["Hf", 0.4923, 0.7563, 0.014], ["O", 0.3837, 0.1301, 0.8158], ["O", 0.3051, 0.387, 0.5664], ["O", 0.2308, 0.0267, 0.0123], ["O", 0.1273, 0.0581, 0.7776], ["Hf", 0.2149, 0.7309, 0.0016], ["Hf", 0.359, 0.5403, 0.4735], ["O", 0.5187, 0.489, 0.5627], ["O", 0.8421, 0.8624, 0.1502], ["O", 0.153, 0.2068, 0.4336], ["Hf", 0.3016, 0.1005, 0.4199], ["O", 0.0833, 0.7539, 0.4913], ["O", 0.372, 0.6469, 0.085], ["O", 0.7246, 0.9581, 0.435], ["O", 0.8752, 0.2737, 0.1938], ["O", 0.6586, 0.0334, 0.7113], ["Hf", 0.0231, 0.205, 0.3028], ["O", 0.4002, 0.4281, 0.8079], ["Hf", 0.0176, 0.6014, 0.4495], ["Hf", 0.1271, 0.358, 0.5282], ["O", 0.9063, 0.05, 0.7289], ["O", 0.4289, 0.0062, 0.3072], ["O", 0.219, 0.5692, 0.9367], ["Hf", 0.7092, 0.8704, 0.7542], ["O", 0.8378, 0.6119, 0.5408], ["O", 0.9873, 0.0008, 0.9779], ["Hf", 0.3374, 0.288, 0.7134], ["O", 0.8171, 0.8767, 0.6113], ["O", 0.5053, 0.9846, 0.5155], ["O", 0.312, 0.2212, 0.2399], ["O", 0.1034, 0.6599, 0.2821], ["O", 0.3966, 0.9183, 0.7037], ["Hf", 0.2816, 0.9752, 0.8369], ["Hf", 0.4731, 0.3169, 0.218], ["Hf", 0.0892, 0.9526, 0.1232], ["O", 0.696, 0.0446, 0.2259], ["O", 0.6903, 0.2331, 0.0274], ["O", 0.6906, 0.4854, 0.7302], ["O", 0.1476, 0.2943, 0.7034], ["O", 0.736, 0.4003, 0.4724], ["O", 0.1507, 0.8328, 0.8492], ["O", 0.6357, 0.2961, 0.2956], ["O", 0.8411, 0.6336, 0.0728], ["O", 0.9209, 0.0819, 0.422], ["O", 0.8947, 0.2482, 0.6195], ["Hf", 0.1864, 0.8099, 0.3537], ["Hf", 0.5665, 0.3331, 0.4842], ["B", 0.7292, 0.6001, 0.1211], ["Hf", 0.8708, 0.1564, 0.0458], ["O", 0.3306, 0.7082, 0.4069], ["O", 0.9566, 0.0711, 0.1867], ["O", 0.0243, 0.8752, 0.281], ["O", 0.4984, 0.6163, 0.8945], ["O", 0.0473, 0.7751, 0.0625], ["O", 0.6312, 0.8359, 0.9155], ["Hf", 0.4158, 0.8199, 0.5336], ["Hf", 0.5248, 0.5812, 0.7191], ["O", 0.4746, 0.1582, 0.1102], ["O", 0.3239, 0.1393, 0.5919], ["Hf", 0.003, 0.2051, 0.7617], ["O", 0.8645, 0.4015, 0.7924], ["Hf", 0.8412, 0.4398, 0.6135], ["Hf", 0.6146, 0.0564, 0.0712], ["O", 0.7107, 0.5037, 0.1855], ["O", 0.964, 0.2343, 0.9273], ["O", 0.6485, 0.6907, 0.0959], ["O", 0.9697, 0.3464, 0.3985]]}, "structure_after_r2scan": {"lattice_angstrom": [[11.214, 0.009, 0.156], [0.009, 11.053, 0.073], [0.156, 0.073, 11.581]], "sites_fractional": [["B", 0.2402, 0.316, 0.1866], ["Hf", 0.4876, 0.0758, 0.6618], ["O", 0.5633, 0.7562, 0.4633], ["O", 0.2688, 0.9282, 0.4638], ["O", 0.3598, 0.8344, 0.932], ["O", 0.3869, 0.6597, 0.6268], ["O", 0.1957, 0.0525, 0.2537], ["Hf", 0.8021, 0.3986, 0.2947], ["O", 0.1772, 0.5057, 0.4404], ["O", 0.5052, 0.2612, 0.6434], ["B", 0.7515, 0.422, 0.8171], ["O", 0.463, 0.2046, 0.4037], ["Hf", 0.3751, 0.4918, 0.9716], ["O", 0.3145, 0.385, 0.1123], ["Hf", 0.7846, 0.8157, 0.0069], ["Hf", 0.0079, 0.9335, 0.8307], ["Hf", 0.3491, 0.0061, 0.1571], ["O", 0.8988, 0.555, 0.301], ["O", 0.1232, 0.2971, 0.1802], ["O", 0.7006, 0.4201, 0.9247], ["Hf", 0.7339, 0.7592, 0.4989], ["O", 0.8631, 0.8163, 0.8478], ["Hf", 0.8554, 0.9528, 0.3082], ["O", 0.4537, 0.4448, 0.3584], ["O", 0.6349, 0.7246, 0.679], ["Hf", 0.5884, 0.0668, 0.3803], ["O", 0.2514, 0.8429, 0.1686], ["O", 0.6703, 0.1672, 0.5062], ["O", 0.0053, 0.4769, 0.5893], ["O", 0.7565, 0.0134, 0.9981], ["O", 0.5371, 0.3876, 0.0545], ["B", 0.6438, 0.3492, 0.0071], ["O", 0.8487, 0.7717, 0.3594], ["Hf", 0.95, 0.7075, 0.2107], ["O", 0.5069, 0.9226, 0.09], ["Hf", 0.8134, 0.0736, 0.5681], ["Hf", 0.5001, 0.753, 0.0052], ["O", 0.3829, 0.1323, 0.8093], ["O", 0.3017, 0.3863, 0.5663], ["O", 0.2355, 0.0245, 0.017], ["O", 0.1269, 0.0662, 0.79], ["Hf", 0.2205, 0.7298, 0.0007], ["Hf", 0.3589, 0.5407, 0.4769], ["O", 0.5182, 0.4879, 0.5644], ["O", 0.8438, 0.8606, 0.1569], ["O", 0.1432, 0.1999, 0.4376], ["Hf", 0.3012, 0.1069, 0.4192], ["O", 0.0796, 0.7489, 0.4895], ["O", 0.3755, 0.6434, 0.0769], ["O", 0.7237, 0.9517, 0.4355], ["O", 0.8768, 0.2746, 0.193], ["O", 0.6573, 0.0254, 0.7043], ["Hf", 0.025, 0.2072, 0.3029], ["O", 0.3979, 0.4263, 0.8039], ["Hf", 0.0112, 0.5971, 0.4428], ["Hf", 0.1247, 0.3548, 0.5276], ["O", 0.9063, 0.0513, 0.7301], ["O", 0.4324, 0.0063, 0.3077], ["O", 0.222, 0.5687, 0.9356], ["Hf", 0.7159, 0.8622, 0.7501], ["O", 0.833, 0.6078, 0.5343], ["O", 0.9824, 0.9947, 0.9855], ["Hf", 0.3312, 0.2869, 0.7099], ["O", 0.8219, 0.8743, 0.6073], ["O", 0.5012, 0.9833, 0.515], ["O", 0.3056, 0.2628, 0.2738], ["O", 0.1014, 0.6573, 0.2856], ["O", 0.3877, 0.9183, 0.7012], ["Hf", 0.2818, 0.9787, 0.8403], ["Hf", 0.4719, 0.325, 0.2227], ["Hf", 0.0931, 0.9557, 0.1236], ["O", 0.6996, 0.0476, 0.2333], ["O", 0.6928, 0.2364, 0.034], ["O", 0.6915, 0.4786, 0.7268], ["O", 0.1391, 0.2939, 0.6997], ["O", 0.7336, 0.4001, 0.4662], ["O", 0.1531, 0.8342, 0.8552], ["O", 0.6352, 0.2959, 0.2946], ["O", 0.848, 0.6406, 0.0722], ["O", 0.9186, 0.0812, 0.4184], ["O", 0.8927, 0.2438, 0.6084], ["Hf", 0.1831, 0.8065, 0.3578], ["Hf", 0.5647, 0.3333, 0.482], ["B", 0.7354, 0.6022, 0.1145], ["Hf", 0.8733, 0.1562, 0.0518], ["O", 0.3295, 0.7091, 0.4104], ["O", 0.9619, 0.0733, 0.1877], ["O", 0.03, 0.8784, 0.2794], ["O", 0.5003, 0.6139, 0.8878], ["O", 0.0577, 0.7754, 0.0697], ["O", 0.6366, 0.8325, 0.9074], ["Hf", 0.4091, 0.8211, 0.5335], ["Hf", 0.5204, 0.5771, 0.7154], ["O", 0.4639, 0.16, 0.1267], ["O", 0.3217, 0.1404, 0.5883], ["Hf", 0.9875, 0.2159, 0.7615], ["O", 0.8594, 0.3771, 0.7808], ["Hf", 0.8334, 0.4334, 0.6036], ["Hf", 0.6135, 0.0678, 0.0893], ["O", 0.7139, 0.5015, 0.1751], ["O", 0.9609, 0.2315, 0.9294], ["O", 0.6524, 0.6929, 0.0895], ["O", 0.9676, 0.3503, 0.3932]]}, "run_times": ["r²SCAN and HSE06 on the channel's crystal in our DFT code (4 atoms): 11 s on 16 vCPUs (Intel Xeon).", "melt, quench and vibrations of the glass with PET-MAD, 6 runs (103 atoms): 1,745 to 2,161 s each on 4 vCPUs (AMD EPYC).", "r²SCAN relaxation of the glass in our DFT code, 6 runs (103 atoms): 133 to 695 s each on 16 vCPUs (AMD EPYC, Intel Xeon).", "levels of the glass in our DFT code, once with HSE06 and twice with dielectric-dependent PBE0, 6 runs (103 atoms): 471 to 980 s each on 16 vCPUs (AMD EPYC).", "melt and quench of the insulator on the channel with PET-MAD, 10 runs (286 atoms): 1,378 to 2,727 s each on 16 vCPUs (AMD EPYC, Intel Xeon).", "r²SCAN relaxation of the stack in our DFT code, 10 runs (376 atoms): 336 to 963 s each on 16 vCPUs (AMD EPYC, Intel Xeon)."]}